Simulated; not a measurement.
{"formula": "PNH3F5", "space_group": "P2_1/c", "property": "spin–orbit splittings at the band edges", "method": {"name": "r²SCAN with spin–orbit coupling", "program": "dft", "known_error": "In our tests on 11 semiconductors with no atom heavier than tellurium, r²SCAN's split-off energies were typically 5% under the measured ones (in Carrier and Wei, arXiv:cond-mat/0403409), while its gaps are usually too narrow, and its spin splittings have had only one test against measurement (Sakano et al., arXiv:1205.3005)."}, "notes": ["The bands, and so the gap, were made self-consistent with spin–orbit coupling, with no atom moved.", "The crystal has an inversion, which with time reversal keeps every level twofold, so no band's spins are split.", "Coordinates of k are in the reciprocal axes of the conventional cell.", "The remaining notes are on the crystal's structure and ground state.", "In a crystal of molecules, the gap in r²SCAN+rVV10 was typically 35 to 45% narrower than by G₀W₀ in our tests."], "structure": {"cell": {"a": 4.699, "b": 8.947, "c": 9.428, "beta": 117.73}, "sites": [["P", "4e", 0.1417, 0.1147, 0.2487], ["N", "4e", 0.4621, 0.2294, 0.4025], ["H", "4e", 0.3381, 0.6661, 0.0322], ["H", "4e", 0.3869, 0.2274, 0.9798], ["H", "4e", 0.4737, 0.6834, 0.6466], ["F", "4e", 0.1167, 0.7303, 0.2466], ["F", "4e", 0.1332, 0.0202, 0.3918], ["F", "4e", 0.1642, 0.2176, 0.1121], ["F", "4e", 0.1383, 0.5171, 0.3851], ["F", "4e", 0.4143, 0.0057, 0.2489]], "relaxed_in": "r²SCAN+rVV10", "starting_structure": "a calculated one from the Materials Project"}, "values": {"r²SCAN_gap_without_the_coupling_eV": 8.63, "r²SCAN_gap_with_the_coupling_eV": 8.63, "valence_top_at": "near k = (0.13, 0, −0.21)", "conduction_bottom_at": "Γ", "valence_spin_splitting_meV": 0, "valence_spin_splitting_coefficient_α_eV_Å": 0, "conduction_spin_splitting_meV": 0, "conduction_spin_splitting_coefficient_α_eV_Å": 0}, "ground_state": {"method": "r²SCAN+rVV10", "program": "dft", "energy_above_hull_meV_per_atom": 0, "magnetic_order": "none"}, "notes_on_the_results": {"notes": ["Without the coupling, neither edge is a threefold level that lies clear of the other bands, so no split-off energy is given."]}, "run_times": {"this_property": ["r²SCAN single point (40 atoms, 36 k-points): 36 s on 4 vCPUs (Intel Xeon).", "r²SCAN single point (40 atoms, 108 k-points): 15 s on 16 vCPUs (Intel Xeon).", "r²SCAN single point with band energies, 2 runs (40 atoms, 36 k-points): 11 s (bands at 37 k-points) and 31 s (bands at 71 k-points) on 16 vCPUs.", "r²SCAN+SOC single point with band energies (40 atoms, 36 k-points, with a search for the band edges over many further k-points): 25 s on 16 vCPUs (Intel Xeon).", "Together these used 24 vCPU-minutes."]}}